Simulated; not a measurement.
{"formula": "C15H14BrN2O3V", "space_group": "Pc", "property": "Bader charges", "method": {"name": "r²SCAN+rVV10, with Bader's analysis of the density", "program": "our DFT code", "known_error": "In our tests on over 100 crystals, our DFT code's and VASP's mean charges of an element differed by 0.01 e in the median, and by about 0.3 e at most, in perchlorates, where our DFT code's match a calculation with all the electrons."}, "notes": ["Sites are numbered by element in the order of the structure's list, and are given only where an element's atoms differ by 0.05 e or more.", "A Bader charge is not an oxidation state: in a salt it's usually smaller, and in an alloy it also counts how the atoms share the space.", "Our own script averages the atoms' charges, and gives any maximum of the density on a bond between two like atoms of a non-metal or metalloid to those atoms.", "The remaining notes are on the crystal's structure and ground state.", "In a crystal of molecules, the gap in r²SCAN+rVV10 was typically 35 to 45% narrower than by G₀W₀ in our tests."], "values": {"mean_charges_e": {"N": -1.27, "H": 0.1, "V": 2.17, "C": 0.14, "O": -1.0, "Br": -0.08}, "charges_of_unlike_sites_e": {"N1": -1.21, "N2": -1.32, "H1": 0.49, "H2": 0.08, "H3": 0.08, "H4": 0.1, "H5": 0.08, "H6": 0.08, "H7": 0.08, "H8": 0.04, "H9": 0.05, "H10": 0.05, "H11": 0.05, "H12": 0.08, "H13": 0.05, "H14": 0.07, "C1": 0.32, "C2": 0.33, "C3": 0.69, "C4": 0.7, "C5": 0.0, "C6": -0.03, "C7": 0.01, "C8": -0.01, "C9": -0.11, "C10": -0.04, "C11": -0.03, "C12": -0.04, "C13": -0.02, "C14": -0.01, "C15": 0.3, "O1": -0.91, "O2": -0.88, "O3": -1.21}, "mean_basin_volumes_Å3": {"N": 11.9, "H": 6.1, "V": 7.7, "C": 10.3, "O": 16.9, "Br": 35.7}}, "structure": {"cell": {"a": 12.604, "b": 6.136, "c": 9.48, "beta": 91.77}, "sites": [["N", "2a", -0.0013, 0.1638, 0.0061], ["N", "2a", 0.1913, 0.3212, 0.9659], ["H", "2a", 0.014, 0.0561, 0.0885], ["H", "2a", 0.1571, 0.4196, 0.6048], ["H", "2a", 0.1604, 0.3139, 0.1798], ["H", "2a", 0.2859, 0.4074, 0.4593], ["H", "2a", 0.387, 0.0809, 0.0984], ["H", "2a", 0.4131, 0.3303, 0.2903], ["H", "2a", 0.5216, 0.1726, 0.5096], ["H", "2a", 0.6158, 0.0229, 0.2912], ["H", "2a", 0.6961, 0.3377, 0.7457], ["H", "2a", 0.7143, 0.2917, 0.4424], ["H", "2a", 0.8726, 0.4287, 0.8438], ["H", "2a", 0.8917, 0.1966, 0.5451], ["H", "2a", 0.9741, 0.4229, 0.1498], ["H", "2a", 0.997, 0.5038, 0.9729], ["V", "2a", 0.1167, 0.0558, 0.8597], ["C", "2a", 0.0191, 0.3885, 0.0557], ["C", "2a", 0.1369, 0.4098, 0.0867], ["C", "2a", 0.2678, 0.4326, 0.9142], ["C", "2a", 0.3243, 0.1466, 0.7464], ["C", "2a", 0.3325, 0.3616, 0.8009], ["C", "2a", 0.3938, 0.0826, 0.6408], ["C", "2a", 0.4083, 0.5058, 0.7478], ["C", "2a", 0.4682, 0.2255, 0.5903], ["C", "2a", 0.4743, 0.4378, 0.6433], ["C", "2a", 0.6932, 0.0169, 0.8371], ["C", "2a", 0.7384, 0.2192, 0.8109], ["C", "2a", 0.7486, 0.1333, 0.421], ["C", "2a", 0.8382, 0.2716, 0.8671], ["C", "2a", 0.8482, 0.0819, 0.4784], ["C", "2a", 0.8933, 0.1203, 0.9508], ["O", "2a", 0.0519, 0.1371, 0.7184], ["O", "2a", 0.0894, 0.1946, 0.3969], ["O", "2a", 0.2559, 0.0054, 0.7933], ["Br", "2a", 0.5742, 0.368, 0.065]], "relaxed_in": "r²SCAN+rVV10", "starting_structure": "a measured one from the Crystallography Open Database"}, "ground_state": {"method": "r²SCAN+rVV10", "program": "our DFT code", "energy_above_hull_meV_per_atom": 231, "magnetic_order": "none"}, "notes_on_the_results": {"notes": ["The basins leave out 2% of the cell, where the density is under 0.001 electrons per bohr³."]}, "run_times": {"this_property": ["Our DFT code, r²SCAN+rVV10 single point with Bader charges (72 atoms, 48 k-points): 88 s on 16 vCPUs (Intel Xeon)."]}}